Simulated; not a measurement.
{"formula": "Tl2US3", "space_group": "P2_1/m", "property": "Bader charges", "method": {"name": "r²SCAN+rVV10, with Bader's analysis of the density", "program": "our DFT code", "known_error": "In our tests on over 100 crystals, our DFT code's and VASP's mean charges of an element differed by 0.01 e in the median, and by about 0.3 e at most, in perchlorates, where our DFT code's match a calculation with all the electrons."}, "notes": ["Sites are numbered by element in the order of the structure's list, and are given only where an element's atoms differ by 0.05 e or more.", "A Bader charge is not an oxidation state: in a salt it's usually smaller, and in an alloy it also counts how the atoms share the space.", "Our own script averages the atoms' charges, and gives any maximum of the density on a bond between two like atoms of a non-metal or metalloid to those atoms.", "The values leave out spin–orbit coupling.", "The remaining notes are on the crystal's structure and ground state.", "A partly filled 5f shell has several states in r²SCAN, and a calculation can end in one that is up to 0.1 eV per atom above the lowest, with another gap and another ranking of the magnetic orders.", "The ground state's moments on uranium are the spins alone, without the orbital moments that spin–orbit coupling brings. The real moments on uranium, and their order, may be quite different, or they may vanish.", "r²SCAN puts the filled 5f levels of uranium too high and the empty ones too low, so the real gap may be much wider than r²SCAN's.", "The ground state's two gaps alone don't show whether spin–orbit coupling has inverted the bands.", "With spin–orbit coupling a gap in r²SCAN+rVV10 is usually too narrow, unless the bands are inverted, so it needn't be nearer the real one than the gap without.", "r²SCAN+rVV10 can choose the wrong magnetic order, or give one to a crystal that really has none."], "structure": {"cell": {"a": 7.893, "b": 4.107, "c": 10.344, "beta": 94.41}, "sites": [["Tl", "2e", 0.0616, 0.25, 0.1637], ["Tl", "2e", 0.759, 0.25, 0.5045], ["U", "2e", 0.4203, 0.25, 0.8318], ["S", "2e", 0.1319, 0.25, 0.6912], ["S", "2e", 0.4538, 0.25, 0.3006], ["S", "2e", 0.6926, 0.25, 0.0146]], "relaxed_in": "r²SCAN+rVV10", "starting_structure": "a calculated one, made by putting other elements into a structure from the Materials Project or the Crystallography Open Database and relaxing it with the learned potential PET-OMat"}, "values": {"mean_charges_e": {"Tl": 0.59, "U": 2.09, "S": -1.09}, "charges_of_unlike_sites_e": {"S1": -1.03, "S2": -1.11, "S3": -1.14}, "mean_basin_volumes_Å3": {"Tl": 30.8, "U": 19.9, "S": 28.5}}, "ground_state": {"method": "r²SCAN+rVV10", "program": "our DFT code", "energy_above_hull_meV_per_atom": 15, "magnetic_order": "antiferromagnetic"}, "run_times": {"this_property": ["Our DFT code, r²SCAN+rVV10 single point with Bader charges (24 atoms, 60 k-points, spin-polarised): 3.8 min on 16 vCPUs (AMD EPYC)."]}}